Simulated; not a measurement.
{"step": "cyclo[CH(SiCl)CHCHCHCH]* → cyclo[CH(Si)CHCHCHCH]* + Cl*", "face": "CoSi₂(111)", "about": "Part of a network of reactions for the thermal atomic layer deposition of CoSi2 on itself. The slab was cut from the crystal at rev-vdW-DF2's lattice (a = 5.349 Å), and is 10.7 Å thick, with its lowest 50% of atoms held and Si outermost. In rev-vdW-DF2 it had the lowest surface energy of 18 endings of 9 low-index faces that aren't polar, each in its smallest cell, at chemical potentials midway between those of the film's equilibria with its two neighbouring solids. In rev-vdW-DF2's tests of this slab with Cl, CO and an adatom, a finer k-mesh than the energies' moved an energy of adsorption by up to 0.02 eV (1.6%), a wider cell (where the site was the same) by 0.01 eV (1.2%), and more held layers by 0.09 eV (7.5%), where the percentages are of those energies' mean size.", "method": "Plane-wave PAW DFT in our DFT code. rev-vdW-DF2 made the structures and vibrations, from starts that learned potentials proposed, and r²SCAN+rVV10, optB88-vdW and RPBE are single points on those structures. optB88-vdW is close kin to rev-vdW-DF2, so their agreement shows little, and RPBE has no dispersion, so it binds large fragments too weakly. A star marks what is adsorbed. Each fragment is alone in its cell on a clean face, where a film that grows is crowded and rough. Energies are electronic, with no zero-point energy unless they say so. The slab is Co36Si72, with its lowest 54 atoms held, in a cell of 1.12 nm² by 27.5 Å, with a dipole correction. Its k-mesh is 2×2 shifted for structures and 3×3 shifted for energies, which are extrapolated from a Gaussian smearing of 0.2 eV. Each energy had a search for lower electronic states. rev-vdW-DF2's also tested for a magnet, and the other methods have spin only where it found one. Wavenumbers are with the slab held still, so by the reduced mass the stretch of a bond to one of its atoms is too low, by up to about half where that atom is much the lighter. Reactants and products are each at their lowest found, and apart, from runs that aren't among those timed here. Atoms count as bonded within 1.22 times the sum of their covalent radii plus 0.1 Å, and hollows of different stacking aren't told apart.", "search": "The learned potential PET-MAD began 18 scans and 40 guesses with the bonds half made, and refined the lowest, which it also tried at 24 other places. Another learned potential climbed from 32 copies of the lowest tops. DFT tried 3 of the lowest paths, and a lower one may exist. Moves between sites and conformers are taken to be faster than the step. One calculator jumped between all these structures, which is the likely cause of any warning on its trajectory's energy.", "known_errors": ["Against 15 barriers of small molecules on Ru, Rh, Ir and NiAl, derived from measurements (three are those of functionals that match molecular beams, one of them RPBE), the mean absolute error was 0.41 eV (46% of the mean size) in rev-vdW-DF2, 0.50 (55%) in r²SCAN+rVV10, 0.35 (39%) in optB88-vdW and 0.16 (18%) in RPBE. On average rev-vdW-DF2 put the 7 from the gas 0.56 eV (77%) too low, the 5 splittings on the surface 0.29 eV (31%) too low and the 3 recombinations 0.28 eV (22%) too high. In rev-vdW-DF2, 29 differences between them of over 0.2 eV (0.87 on average) were 58% off, and 86% had the right sign. So rev-vdW-DF2 missed our pass mark (0.2 eV and 25%, with differences under 50% off and 85% right in sign). RPBE met it. Trends between faces are barely tested. No measured case had a halogen, a precursor or a large ligand, or was on Mo or a silicide.", "A random 162 steps were searched again on PET-MAD alone, about three times as hard and from another seed. In rev-vdW-DF2 its top was over 0.1 eV lower (about 14% of a typical barrier) in 24, and that much higher in 11. Only 10 of the lower ones were converged saddles that lead to the products, and those were at most 0.5 eV lower.", "As a test of the program alone, VASP made r²SCAN+rVV10 single points on the same structures for 1099 steps of smaller fragments without spin. Its barriers differed from our DFT code's by a mean 0.004 eV (0.6% of their mean size), and by at most 0.03."], "outcome": "The top is a saddle that was converged on DFT's forces, with a negative curvature along its mode. DFT relaxations from its two sides gave the structures before and after it. Those could stop at 0.05 eV/Å, so either may be a shelf and no true minimum.", "top_above_the_reactants_eV": {"rev-vdW-DF2": 0.74, "r²SCAN+rVV10": 0.88, "optB88-vdW": 0.7, "RPBE": 0.49, "range": "0.39 eV, 56% of their mean size (0.18 eV without RPBE)"}, "reaction_energy_eV": {"rev-vdW-DF2": 0.05, "r²SCAN+rVV10": -0.15, "optB88-vdW": 0.17, "RPBE": -0.38, "range": "0.55 eV, 293% of their mean size (0.32 eV without RPBE)", "signs": "differ"}, "rates": {"about": "By transition-state theory, at kT/h over the highest in free energy of the top and the two sides, with no tunnelling, diffusion or count of equivalent paths. Where two fragments meet, a constant is per site, and is to be multiplied by both coverages. The adsorbate's atoms vibrate harmonically on a rigid slab, with imaginary modes and those under 50 cm⁻¹ raised to that, which understates the entropy of what is loosely bound.", "°C": [200, 300, 400], "forward": {"rev-vdW-DF2_zero_point_change_to_the_top_eV": -0.03, "rev-vdW-DF2_prefactor_over_the_top_at_300_°C_per_s": "3.3e+14", "log10_rate_constant_per_s": {"rev-vdW-DF2": [6.9, 8.3, 9.3], "r²SCAN+rVV10": [5.4, 7.1, 8.3], "optB88-vdW": [7.3, 8.7, 9.6], "RPBE": [9.6, 10.5, 11.2], "range": [4.2, 3.4, 2.9], "range_without_RPBE": [1.9, 1.6, 1.3]}}, "backward": {"rev-vdW-DF2_zero_point_change_to_the_top_eV": -0.02, "rev-vdW-DF2_prefactor_over_the_top_at_300_°C_per_s": "1.7e+13", "log10_rate_constant_per_s": {"rev-vdW-DF2": [6.1, 7.4, 8.3], "r²SCAN+rVV10": [2.5, 4.4, 5.8], "optB88-vdW": [7.8, 8.8, 9.5], "RPBE": [4.2, 5.8, 7.0], "range": [5.3, 4.4, 3.7], "range_without_RPBE": [5.3, 4.4, 3.7]}}}, "in_rev-vdW-DF2": {"apart": {"cyclo[CH(SiCl)CHCHCHCH]*": "Si to 1 Co and 2 Si; C to 1 Si (×2)", "Cl*": "Cl to 1 Co and 1 Si", "cyclo[CH(Si)CHCHCHCH]*": "Si to 3 Co and 4 Si"}, "along_the_path": {"before": {"eV_against_the_top_on_the_structures_mesh": -0.68, "parting_Cl1–Si2_Å": 2.12, "bonded": "Si to 1 Co and 2 Si"}, "top": {"eV_against_the_top_on_the_structures_mesh": 0.0, "parting_Cl1–Si2_Å": 2.89, "bonded": "Cl to 1 Si; Si to 1 Co and 2 Si"}, "after": {"eV_against_the_top_on_the_structures_mesh": -0.23, "parting_Cl1–Si2_Å": 3.93, "bonded": "Cl to 1 Si; Si to 1 Co and 2 Si; C to 1 Si"}}, "at_the_top": {"bonds_to_the_slab_Å": {"Cl1–Si(s)": [2.25], "Si2–Co(s)": [2.19], "Si2–Si(s)": [2.36, 2.59]}, "own_bonds_Å": {"Si2–C3": 1.93, "C3–C5": 1.48, "C5–C7": 1.38, "C7–C9": 1.45, "C3–C11": 1.48, "C9–C11": 1.37}, "bader_charge_e": -0.29, "bader_charges_e": {"Cl1": -0.68, "Si2": 0.9, "C3": -0.6, "C5": -0.08, "C7": -0.05, "C9": -0.03, "C11": -0.07}, "work_function_eV": {"clean": 5.15, "with_it": 4.54}, "d_band_centre_of_the_bonded_atoms_when_clean_eV": -1.26, "largest_move_of_a_slab_atom_Å": 0.16, "wavenumbers_cm-1": "83i 34 56 67 76 87 112 171 194 214 241 461 563 686 713 750 805 807 876 888 909 951 971 1026 1069 1096 1210 1273 1370 1405 1507 3041 3112 3125 3135 3145", "structure_Å": "Cl1 0.00 0.00 2.16; Si2 2.52 -1.23 1.45; C3 2.96 -1.62 3.29; H4 2.43 -0.91 3.93; C5 4.43 -1.56 3.16; H6 5.01 -0.63 3.12; C7 4.91 -2.84 3.05; H8 5.95 -3.13 2.93; C9 3.80 -3.77 3.16; H10 3.89 -4.85 3.09; C11 2.64 -3.07 3.34; H12 1.64 -3.47 3.45; Si(s) -0.65 0.42 0.04; Co(s) 3.08 -1.77 -0.59; Si(s) 3.09 0.59 0.07; Si(s) 1.11 -2.88 0.04"}}, "run_times": ["a search for a fragment's poses with the learned potential PET-MAD (120 atoms): 1,137 s on 16 vCPUs (AMD EPYC).", "a search for a step's saddles with the learned potential PET-MAD (120 atoms): 1,628 s on 16 vCPUs (AMD EPYC).", "rev-vdW-DF2 search for a saddle and its ends in our DFT code, with the learned potential PET-MAD choosing the steps, 2 runs (120 atoms): 440 to 990 s each on 16 vCPUs (AMD EPYC).", "rev-vdW-DF2 relaxation of a slab in our DFT code (108 atoms): 32 s on 16 vCPUs (AMD EPYC).", "rev-vdW-DF2 single point on a slab in our DFT code, with a search for lower electronic states, 3 runs (108 to 120 atoms): 19 to 346 s each on 16 vCPUs (AMD EPYC).", "r²SCAN+rVV10 single point on a slab in our DFT code, with a search for lower electronic states, 2 runs (108 to 120 atoms): 115 to 248 s each on 16 vCPUs (AMD EPYC).", "optB88-vdW single point on a slab in our DFT code, with a search for lower electronic states, 2 runs (108 to 120 atoms): 45 to 63 s each on 16 vCPUs (AMD EPYC).", "RPBE single point on a slab in our DFT code, with a search for lower electronic states, 2 runs (108 to 120 atoms): 34 to 58 s each on 16 vCPUs (AMD EPYC).", "searches for saddles and their ends with a learned potential, and not DFT (120 atoms): 24 s on one shared H100.", "rev-vdW-DF2 force constants of an adsorbate by finite differences in our DFT code, 2 runs (120 atoms): 711 to 934 s each on 16 vCPUs (AMD EPYC)."]}